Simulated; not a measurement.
{"molecule": "XeF4", "what": "The cross section and rate for the ionisation of xenon tetrafluoride by electrons, with its polarisability, in the gas", "formula": "F4Xe", "about": "Each species is calculated as one molecule in vacuum, in its lowest form found. Molecules are chosen to fill series, and some have never been made.", "series": ["The ions of MF4, in the gas", "The ions of XeFₙ, in the gas"], "method": {"structure": "The lowest form found of the neutral, a singlet, from starts that the learned potential OrbMol-v2 proposed. It was relaxed in ωB97X-D3(BJ), in PySCF.", "cross_section": "The binary-encounter-Bethe (BEB) model of Kim and Rudd (Phys. Rev. A 50, 3954), a formula with no fitted constant, on the binding and kinetic energies of Hartree–Fock orbitals from PySCF 2.15.1. Those are in def2-TZVP. The level with the largest share (92%) of the orbital that ωB97X-D3(BJ)'s ion lacks is moved to ωB97M-V's vertical ionisation energy, as is any that lies above that, and the others keep Hartree–Fock's energies, which are often too deep. The rates depend strongly on those levels, so they're rougher than the peak. It's the total over all the ions that a collision gives, but leaves out excitation followed by autoionisation. Orbitals of like energies are listed together. Atoms beyond Ne have that basis uncontracted, and SBKJC core potentials, after Huo and Kim (Chem. Phys. Lett. 319, 576). Ionisation from those cores is left out.", "on_G₀W₀'s_levels": "The same sum, on ωB97X-D3(BJ)'s orbitals in that basis, with their binding energies from PySCF's G₀W₀ (density-fitted, by analytic continuation), and with no level moved. Each estimates a band of the photoelectron spectrum, without spin–orbit coupling, though beyond about 20 eV a real band often breaks up into satellites. Levels that DFT puts deeper than 40 eV only keep DFT's energies, and are marked so. A level's make-up is Löwdin's, in the free atoms' orbitals.", "dipole_and_polarisability": "ωB97M-V without its VV10 term, in PySCF, with all electrons in x2c-TZVPPall and diffuse functions. The polarisability is the electronic part alone, from the dipole in small static fields."}, "checks_against_measurements": ["On 13 measured peak cross sections of main-group molecules (etchants, CO2 and halides of Si, Ga, Ge and Sn), BEB on Hartree–Fock's levels is off by a mean of 1.54 Å² (20.6%), and it misses the limits that were set beforehand (20% in values, 50% in their differences, and 85% of those with the right sign). Its mean signed error is -9.8%, and its largest is 3.71 Å². Its differences between related molecules are 38% off, and 10 of the 11 that are clearly not zero have the right sign. On those 13, BEB on G₀W₀'s levels is off by 22.7%, and misses the limits too. On 7 more (alcohols, oxides of nitrogen and C2H2), which are too few to judge, the two are off by 12.5% and 20.6%, or 16.1% and 19.5% with a rough value for SiMe4.", "The rates, and the cross sections away from the peak, aren't checked.", "On 240 measured photoelectron bands up to 20 eV, of 50 small closed-shell molecules with no metal (matched in order), G₀W₀ is off by a mean of 0.24 eV (1.6%) and at most 1.0 eV, which passes the limit of 3% that was set beforehand. On 58 measured first bands of closed shells, many with heavy atoms, G₀W₀ is off by a mean of 0.15 eV (1.3%) and at most 0.5 eV, which passes the limit of 3% that was set beforehand. Radicals' aren't checked.", "On 16 measured polarisabilities (of hydrides, halides, three metallocenes and OsO4), ωB97M-V is off by a mean of 0.31 Å³ (3.6%), which passes the limit of 6% that was set beforehand, as do its trends. It had no case like this one, so this counts as unchecked."], "vertical_ionisation_energy_eV": {"ωB97M-V": 13.14, "PBE0-D3(BJ)": 12.86, "r²SCAN-D4": 12.35, "B2GP-PLYP-D3(BJ)": 12.85, "CCSD(T)": 13.04}, "Hartree–Fock_orbitals_[binding_eV,kinetic_eV,electrons]": [[14.3, 79.7, 2], [14.8, 52.4, 2, "moved to the ionisation energy"], [17.7, 89.5, 2], [18.2, 83.6, 6], [18.7, 83.8, 6], [19.4, 76.7, 2], [20.7, 52.3, 2], [22.1, 62.1, 4], [31.5, 40.2, 2], [43.6, 103.5, 6], [44.7, 88.8, 2], [716.4, 1013.5, 8]], "BEB_cross_section_Å²": {"15 eV": 0.116, "20 eV": 0.729, "30 eV": 2.95, "50 eV": 5.58, "70 eV": 6.75, "100 eV": 7.31, "200 eV": 6.75, "500 eV": 4.47, "1000 eV": 2.85}, "its_peak": {"eV": 114, "Å²": 7.36}, "BEB_rate_coefficient_for_Maxwellian_electrons_m³_per_s": {"kT = 2 eV": {"value": 1.9e-17, "with_the_methods'_highest_and_lowest_ionisation_energies": [1.9e-17, 2.6e-17]}, "kT = 3 eV": {"value": 2.9e-16, "with_the_methods'_highest_and_lowest_ionisation_energies": [2.9e-16, 3.5e-16]}, "kT = 5 eV": {"value": 3.3e-15, "with_the_methods'_highest_and_lowest_ionisation_energies": [3.3e-15, 3.6e-15]}, "kT = 10 eV": {"value": 2.8e-14, "with_the_methods'_highest_and_lowest_ionisation_energies": [2.8e-14, 2.9e-14]}}, "on_G₀W₀'s_levels": {"G₀W₀_levels_[binding_eV,kinetic_eV,electrons,make-up]": [[13.2, 65.5, 2, "57% F 2p, 42% Xe 5p"], [13.3, 85.8, 2, "82% F 2p"], [14.9, 91.6, 2, "100% F 2p"], [15.5, 86.1, 6, "99% F 2p"], [16.0, 83.4, 6, "98% F 2p"], [16.5, 75.7, 2, "98% F 2p"], [18.3, 40.1, 2, "57% Xe 5p, 43% F 2p"], [19.6, 61.6, 4, "62% F 2p, 28% Xe 5p"], [27.8, 49.6, 2, "60% Xe 5s, 27% F 2s"], [36.9, 103.6, 6, "91% F 2s"], [38.1, 79.8, 2, "73% F 2s, 23% Xe 5s"], [674.5, 1012.9, 8, "100% F 1s", "DFT's"]], "BEB_cross_section_Å²": {"15 eV": 0.139, "20 eV": 1.43, "30 eV": 4.21, "50 eV": 7.22, "70 eV": 8.45, "100 eV": 8.97, "200 eV": 8.09, "500 eV": 5.27, "1000 eV": 3.34}, "its_peak": {"eV": 107, "Å²": 8.98}, "BEB_rate_coefficient_for_Maxwellian_electrons_m³_per_s": {"kT = 2 eV": 3.2e-17, "kT = 3 eV": 4.9e-16, "kT = 5 eV": 5.3e-15, "kT = 10 eV": 4e-14}, "agreement": "Its first level, at 13.20 eV, is 1% above ωB97M-V's vertical ionisation energy without its spin–orbit shift. Its peak is 22% above that on Hartree–Fock's levels, and its rate at kT = 3 eV is 71% above theirs."}, "in_ωB97M-V": {"dipole_moment_D": 0.0, "mean_polarisability_Å³": 6.66}, "atoms_in_ωB97X-D3(BJ)_Å": "Xe 0.000 0.000 0.000; F -1.041 -1.362 0.896; F -1.094 -0.204 -1.581; F 1.096 0.203 1.580; F 1.039 1.363 -0.895", "run_times": ["ωB97X-D3(BJ) relaxations of a neutral species, with its vibrations, and its single points in four functionals and with spin–orbit coupling, and its ions at that structure, its Hartree–Fock orbitals and its dipole in small fields, in PySCF (5 atoms): 461 s on 4 vCPUs (AMD EPYC).", "ωB97X-D3(BJ) single points of a neutral and its cation, with the neutral's Hartree–Fock orbitals and G0W0 levels, in PySCF (5 atoms): 34 s on 4 vCPUs (AMD EPYC)."]}